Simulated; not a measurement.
{"formula": "Na(ClO2)F2", "space_group": "Cmcm", "property": "spin–orbit splittings at the band edges", "method": {"name": "r²SCAN with spin–orbit coupling", "program": "dft", "known_error": "In our tests on 11 semiconductors with no atom heavier than tellurium, r²SCAN's split-off energies were typically 5% under the measured ones (in Carrier and Wei, arXiv:cond-mat/0403409), while its gaps are usually too narrow, and its spin splittings have had only one test against measurement (Sakano et al., arXiv:1205.3005)."}, "notes": ["The bands, and so the gap, were made self-consistent with spin–orbit coupling, with no atom moved.", "The crystal has an inversion, which with time reversal keeps every level twofold, so no band's spins are split.", "Coordinates of k are in the reciprocal axes of the conventional cell.", "The remaining notes are on the crystal's structure and ground state.", "The gap of a halide in r²SCAN is typically 25 to 35% too narrow, by our tests."], "values": {"r²SCAN_gap_without_the_coupling_eV": 3.81, "r²SCAN_gap_with_the_coupling_eV": 3.81, "valence_top_at": "zone-boundary point k = (0.5, 0.5, 0)", "conduction_bottom_at": "zone-boundary point k = (0.5, 0.5, 0)", "valence_spin_splitting_meV": 0, "valence_spin_splitting_coefficient_α_eV_Å": 0, "conduction_spin_splitting_meV": 0, "conduction_spin_splitting_coefficient_α_eV_Å": 0}, "structure": {"cell": {"a": 6.746, "b": 7.724, "c": 6.94}, "sites": [["Na", "4a", 0, 0, 0], ["Cl", "4c", 0, 0.4155, 0.25], ["O", "8f", 0, 0.314, 0.077], ["F", "8g", 0.2092, 0.9614, 0.25]], "relaxed_in": "r²SCAN", "starting_structure": "a calculated one from the Alexandria database"}, "ground_state": {"method": "r²SCAN", "program": "dft", "energy_above_hull_meV_per_atom": 39, "magnetic_order": "none"}, "notes_on_the_results": {"notes": ["Without the coupling, neither edge is a threefold level that lies clear of the other bands, so no split-off energy is given."]}, "run_times": {"this_property": ["r²SCAN+SOC single point with band energies (12 atoms, 60 k-points, with a search for the band edges over many further k-points): 13 s on 16 vCPUs (Intel Xeon)."]}}